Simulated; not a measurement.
{"title": "H* + H* → H₂(g), at neighbouring atoms of two dimers in one row (Ge–H and Ge–H) on Ge(001)-2×1, with one As atom as the first atom's partner in its dimer", "sort": "recombinative desorption", "process": "epitaxy on Ge from the vapour, or its doping, pretreatment or contamination", "equation": "H* + H* → H₂(g)", "surface": "Ge(001)-2×1, with one As atom as the first atom's partner in its dimer: rows of dimers, eight to a cell. It is clean but for the reacting site. The site is neighbouring atoms of two dimers in one row (Ge and Ge), which each bear H. In the equation, * marks a group on the surface.", "series": [{"series": "recombinative desorption, as the crystal changes (reaction: H* + H* → H₂(g); face: (001)-2×1; cover of the other sites: none; site: neighbouring atoms of two dimers in one row; a guest atom: with one As atom as the first atom's partner in its dimer)", "what_changes": "the crystal", "here": "Ge, at neighbouring atoms of two dimers in one row (Ge–H and Ge–H)"}, {"series": "recombinative desorption, as a guest atom changes (reaction: H* + H* → H₂(g); crystal: Ge; face: (001)-2×1; cover of the other sites: none; at neighbouring atoms of two dimers in one row (Ge–H and Ge–H))", "what_changes": "a guest atom", "here": "with one As atom as the first atom's partner in its dimer"}, {"series": "recombinative desorption, as the reaction changes (crystal: Ge; face: (001)-2×1; cover of the other sites: none; site: neighbouring atoms of two dimers in one row; a guest atom: with one As atom as the first atom's partner in its dimer)", "what_changes": "the reaction", "here": "H* + H* → H₂(g), at neighbouring atoms of two dimers in one row (Ge–H and Ge–H)"}, {"series": "recombinative desorption, as the cover of the other sites changes (reaction: H* + H* → H₂(g); crystal: Ge; face: (001)-2×1; a guest atom: with one As atom as the first atom's partner in its dimer; at neighbouring atoms of two dimers in one row (Ge–H and Ge–H))", "what_changes": "the cover of the other sites", "here": "none"}], "method": {"slab": "The slab has 7 atomic layers, and was built at the bulk's r²SCAN+rVV10 lattice constants. Its lowest two layers are held, as is the underside's ending of H. The top's reconstruction and cover were chosen, and weren't tested against others. For this record DFT relaxed all but the 64 held atoms of the slab's 146 (Ge₁₁₁AsH₃₄), in a periodic cell of 16.00 by 16.00 Å at 90° (2.56 nm²) that is 25 Å high.", "dft": "Plane-wave PAW DFT in our DFT code, with a cutoff of 510 eV (around which the plane waves fade out), the single k-point (0.25, 0.25), Gaussian smearing of 0.02 eV and a dipole correction. Each gas is one molecule in a box, at the same cutoff. Structures were converged on r²SCAN+rVV10's own forces, to 0.03 eV/Å unless a doubt says otherwise, by our optimiser, in which a learned potential only chooses the next point. Each energy is then a single point with a search for lower electronic states, magnetic ones included. The values in HSE06-D3(BJ), rev-vdW-DF2 and RPBE are such single points on r²SCAN+rVV10's structures, and not those methods' own minima or saddles. RPBE has no dispersion term, so can put a state that dispersion binds, as it does a large adsorbed molecule, far too high.", "search": "Paths were searched with the potential PET-MAD (PET-MAD-S 1.6, learned from r²SCAN without spin), with D3(BJ) added. From 1 choice of reacting atoms it relaxed 95 poses with the bonds half made, tried to climb from 1 of them to saddles, and drove the bonds from 10 other starts, and found 11 paths, repeats included. One of the lowest paths was then tried in DFT. Each saddle has a negative curvature in DFT, and was followed down on both sides. A lower path, or another reaction altogether, may exist.", "zero_point_terms": "They are harmonic, from the vibrations of 9 atoms at and around the reacting bonds, with all the others held. Each is for r²SCAN+rVV10's own states, and needn't suit a method whose value is between others.", "warnings": "The optimiser's points go through the program's interface for dynamics, which can warn of a trajectory's energy whenever the search jumps to an unrelated structure. A real change of electronic state at a given structure shows against its single point, and is then listed as a doubt."}, "known_errors": ["This sort of step missed our check against measurements. Against 6 measured barriers to the desorption of H₂ from Si, Ge and diamond, and of HCl and HBr from Ge, with zero-point terms added and the lowest of our mechanisms for each, r²SCAN+rVV10 was off by 0.33 eV on average (15% of their mean size), and too high in 4. On the same structures the error was 0.34 eV (15%) in HSE06-D3(BJ), 0.43 eV (19%) in rev-vdW-DF2, 0.49 eV (21%) in RPBE. Of 8 differences over 0.3 eV between those cases, r²SCAN+rVV10 had the right sign in 8, and was off by 0.63 eV (39%) on average. Most of the references rest on desorption peaks with an assumed prefactor, and are uncertain by about 15%. The largest misses, on diamond, are each for one mechanism. ", "In 94 random steps of this kind, a second search with two to four times the tries found a path more than 0.1 eV lower, or one with no barrier, in 6, where barriers averaged 1.0 eV. Six slower ones hadn't ended, and neither search can find a mechanism that wasn't among its routes.", "On our structures, mostly of non-metals, VASP's single points repeated 133 of r²SCAN+rVV10's barriers to 0.008 eV on average (1% of their mean size), and 159 reaction energies to 0.012 eV (1%). A finer k-mesh moved such values by under 0.01 eV on average (under 1%), and by 0.17 eV at most.", "Energies are electronic ones, extrapolated to no smearing, with no zero-point, thermal or entropy terms and no spin–orbit coupling. They hold for this slab and coverage, and the slab's size wasn't varied for this case."], "reacting_bonds": {"site_and_mechanism": "the two groups join and leave", "bonds_to_form": ["H145–H146"], "bonds_to_break": ["Ge11–H145", "Ge15–H146"]}, "outcome": "One saddle was found on the path.", "values": [{"quantity": "barrier", "definition": "The energy of the saddle less that of the surface before the step.", "eV": {"r²SCAN+rVV10": 1.63, "HSE06-D3(BJ)": 1.7, "rev-vdW-DF2": 1.32, "RPBE": 1.38}, "agreement": "The slab's 3 methods with dispersion span 0.38 eV, or 23% of r²SCAN+rVV10's value.", "zero_point_term_to_add_eV": {"r²SCAN+rVV10": -0.09}}, {"quantity": "reverse barrier", "definition": "The energy of the saddle less that of the path's end.", "eV": {"r²SCAN+rVV10": 0.37, "HSE06-D3(BJ)": 0.49, "rev-vdW-DF2": 0.49, "RPBE": 0.59}, "agreement": "The slab's 3 methods with dispersion span 0.12 eV, or 32% of r²SCAN+rVV10's value.", "zero_point_term_to_add_eV": {"r²SCAN+rVV10": 0.0}}, {"quantity": "reaction energy", "definition": "The energy of the products apart less that of the surface before the step. It's negative where the step releases energy. The surface after is the lowest of 3 relaxed forms.", "eV": {"r²SCAN+rVV10": 1.31, "HSE06-D3(BJ)": 1.3, "rev-vdW-DF2": 0.88, "RPBE": 0.76}, "agreement": "The slab's 3 methods with dispersion agree on the sign, and span 0.43 eV, or 33% of r²SCAN+rVV10's value. RPBE, without dispersion, has the same sign as r²SCAN+rVV10.", "zero_point_term_to_add_eV": {"r²SCAN+rVV10": -0.14}}, {"quantity": "reaction energy before anything leaves", "definition": "The energy of the path's end less that of the surface before the step.", "eV": {"r²SCAN+rVV10": 1.26, "HSE06-D3(BJ)": 1.21, "rev-vdW-DF2": 0.83, "RPBE": 0.79}, "agreement": "The slab's 3 methods with dispersion agree on the sign, and span 0.43 eV, or 34% of r²SCAN+rVV10's value. RPBE, without dispersion, has the same sign as r²SCAN+rVV10.", "zero_point_term_to_add_eV": {"r²SCAN+rVV10": -0.09}}, {"quantity": "desorption energy of what leaves", "definition": "The energy of the products apart less that of the path's end. It includes the surface's relaxation afterwards, and no barrier to it was searched for.", "eV": {"r²SCAN+rVV10": 0.05, "HSE06-D3(BJ)": 0.09, "rev-vdW-DF2": 0.05, "RPBE": -0.03}, "agreement": "The slab's 3 methods with dispersion agree on the sign, and span 0.04 eV.", "zero_point_term_to_add_eV": {"r²SCAN+rVV10": -0.05}}], "rate_constants": {"about": "log₁₀ of rates in s⁻¹ over one saddle at one site, by harmonic transition-state theory. Each takes its method's energies, and r²SCAN+rVV10's quantum vibrations of the atoms that the zero-point terms cover, with those under 50 cm⁻¹ raised to that. The spread is that of the methods with dispersion. It isn't the whole error, since tunnelling, other paths, anharmonic motion and the other atoms' entropy are left out. None is given where a barrier is too low for the theory, or from a molecule that the method binds by under 3kT. They haven't been checked against measurements, and aren't rates of growth or etching.", "tables": [{"of": "From the surface before the step over the saddle.", "rates": [{"celsius": 300, "log10_per_second": {"r²SCAN+rVV10": -0.4, "HSE06-D3(BJ)": -1.1, "rev-vdW-DF2": 2.3, "RPBE": 1.7}, "spread_in_decades": 3.4}, {"celsius": 400, "log10_per_second": {"r²SCAN+rVV10": 1.6, "HSE06-D3(BJ)": 1.1, "rev-vdW-DF2": 3.9, "RPBE": 3.5}, "spread_in_decades": 2.8}, {"celsius": 500, "log10_per_second": {"r²SCAN+rVV10": 3.1, "HSE06-D3(BJ)": 2.7, "rev-vdW-DF2": 5.2, "RPBE": 4.7}, "spread_in_decades": 2.5}]}]}, "notes": ["Where two minima follow each other on the path, the saddle between them wasn't located. They can differ in conformation or in bonding."], "states": {"about": "All of these are r²SCAN+rVV10's, unless a key names another method. An atom's number is its place in the cell, and a bonded neighbour is any atom within about 1.3 times the sum of the covalent radii, which at a saddle can be a mere contact. Energies count from the surface before the step, with any arriving gas far away. An imaginary wavenumber is from DFT's curvature along a direction that the optimiser's model gave, so its size is a lower limit. Stiff vibrations are the harmonic ones above 1300 cm⁻¹, of the atoms around the reacting bonds alone. Bader's charges are left out where their basins were doubtful, and on a slab with covalent bonds between like atoms, where their signs can mislead. Löwdin's are on another scale, and are too positive by the electrons that their orbitals miss, as their mean shows. Atoms' moments are Hirshfeld's. A slab's gap and edges are those of the whole thin slab at its k-points, surface states and underside included, so they aren't the material's own. Those points omit Γ, so they can overstate even the slab's gap, and serve only to compare states. Where a molecule has no bound empty level, its LUMO is a state of its box. The dipole is the whole cell's, and is positive where its positive end is on top.", "in_order": [{"state": "the surface before the step", "is": "a minimum", "energy_eV": 0.0, "lengths_Å": {"H145–H146": 4.0, "Ge11–H145": 1.54, "Ge15–H146": 1.54}, "stiff_vibrations_per_cm": [2048, 2051], "bonded_neighbours_Å": {"Ge11": "H145 1.54, Ge23 2.46, Ge27 2.46, As12 2.51", "Ge15": "H146 1.54, Ge27 2.45, Ge31 2.46, Ge16 2.52", "H145": "Ge11 1.54", "H146": "Ge15 1.54"}, "loewdin_charges_e": {"Ge11": 0.16, "Ge15": 0.09, "H145": -0.02, "H146": -0.01, "mean of all atoms": 0.03}, "moments_muB": {"cell": 1.0, "Ge16": 0.53}, "gap_eV": {"r²SCAN+rVV10": 0.69, "HSE06-D3(BJ)": 1.04}, "band_edges_from_the_vacuum_eV": {"r²SCAN+rVV10": {"highest_filled": -5.09, "lowest_empty": -4.4}, "HSE06-D3(BJ)": {"highest_filled": -5.19, "lowest_empty": -4.15}}, "dipole_e_Å": -0.12}, {"state": "the path's start", "is": "a minimum", "energy_eV": 0.0, "lengths_Å": {"H145–H146": 4.01, "Ge11–H145": 1.54, "Ge15–H146": 1.54}}, {"state": "the saddle", "is": "a saddle", "energy_eV": 1.63, "lengths_Å": {"H145–H146": 0.94, "Ge11–H145": 1.93, "Ge15–H146": 1.94}, "angles_deg": {"Ge11–H145–H146": 134, "Ge15–H146–H145": 135}, "imaginary_wavenumber_per_cm": 197, "stiff_vibrations_per_cm": [1542], "bonded_neighbours_Å": {"Ge11": "H145 1.93, Ge27 2.45, Ge23 2.53, As12 2.55", "Ge15": "H146 1.94, Ge27 2.42, Ge16 2.52, Ge31 2.53", "H145": "H146 0.94, Ge11 1.93", "H146": "H145 0.94, Ge15 1.94"}, "loewdin_charges_e": {"Ge11": 0.09, "Ge15": 0.03, "H145": 0.02, "H146": 0.01, "mean of all atoms": 0.03}, "moments_muB": {"cell": 1.0, "Ge16": 0.53}, "gap_eV": {"r²SCAN+rVV10": 0.65, "HSE06-D3(BJ)": 0.99}, "dipole_e_Å": -0.14}, {"state": "intermediate 1", "is": "a minimum", "energy_eV": 1.38, "lengths_Å": {"H145–H146": 0.75, "Ge11–H145": 3.15, "Ge15–H146": 3.26}}, {"state": "the path's end", "is": "a minimum", "energy_eV": 1.26, "lengths_Å": {"H145–H146": 0.74, "Ge11–H145": 4.81, "Ge15–H146": 3.08}, "stiff_vibrations_per_cm": [4375], "bonded_neighbours_Å": {"Ge11": "Ge27 2.48, Ge23 2.48, As12 2.52", "Ge15": "Ge27 2.44, Ge31 2.44, Ge16 2.51", "H145": "H146 0.74", "H146": "H145 0.74"}, "loewdin_charges_e": {"Ge11": 0.09, "Ge15": 0.21, "H145": 0.04, "H146": 0.04, "mean of all atoms": 0.03}, "moments_muB": {"cell": 1.0, "Ge11": 0.5}, "gap_eV": {"r²SCAN+rVV10": 0.68, "HSE06-D3(BJ)": 1.0}, "dipole_e_Å": -0.13}, {"state": "the surface after the step", "is": "a minimum", "bonded_neighbours_Å": {"Ge11": "Ge23 2.48, Ge27 2.48, As12 2.52", "Ge15": "Ge27 2.43, Ge31 2.44, Ge16 2.51"}, "loewdin_charges_e": {"Ge11": 0.09, "Ge15": 0.2, "mean of all atoms": 0.03}, "moments_muB": {"cell": 1.0, "Ge11": 0.5}, "gap_eV": {"r²SCAN+rVV10": 0.67, "HSE06-D3(BJ)": 0.99}, "band_edges_from_the_vacuum_eV": {"r²SCAN+rVV10": {"highest_filled": -5.1, "lowest_empty": -4.44}, "HSE06-D3(BJ)": {"highest_filled": -5.19, "lowest_empty": -4.2}}, "dipole_e_Å": -0.15}, {"state": "the leaving gas", "is": "a molecule of H₂", "lengths_Å": {"H145–H146": 0.74}, "stiff_vibrations_per_cm": [4430], "bonded_neighbours_Å": {"H145": "H146 0.74", "H146": "H145 0.74"}, "loewdin_charges_e": {"H145": 0.04, "H146": 0.04, "mean of all atoms": 0.04}, "homo_lumo_gap_eV": {"r²SCAN+rVV10": 10.91, "HSE06-D3(BJ)": 11.48}}]}, "structures": {"about": "Positions in Å of the reacting groups and the atoms that hold them, with the vacuum along +z. The slab is periodic in its plane, so two bonded atoms may be printed a cell apart. The minima and saddles are r²SCAN+rVV10's.", "the path's start": "Ge11 8.89 8.00 15.29; As12 11.39 7.98 15.51; Ge15 8.72 12.02 15.32; Ge16 11.24 11.94 15.36; Ge23 8.12 6.02 14.06; Ge27 8.13 10.00 14.07; Ge31 8.12 14.09 14.14; H145 8.37 7.97 16.74; H146 8.20 11.98 16.77", "the saddle": "Ge11 8.87 8.21 15.33; As12 11.40 8.02 15.52; Ge15 8.71 11.86 15.30; Ge16 11.22 11.91 15.31; Ge23 8.08 6.09 14.19; Ge27 8.15 10.01 13.84; Ge31 8.09 14.06 14.24; H145 8.54 9.55 16.67; H146 8.49 10.49 16.66", "the path's end": "Ge11 8.94 8.00 15.33; As12 11.45 8.00 15.51; Ge15 9.05 12.05 14.92; Ge16 11.43 11.94 15.72; Ge23 8.11 6.03 14.07; Ge27 8.11 9.97 14.07; Ge31 8.10 14.14 14.13; H145 7.43 11.96 17.61; H146 7.52 12.70 17.50"}, "run_times": ["relaxations with the learned potential PET-MAD and D3(BJ) (146 atoms): 38 s on 8 vCPUs (AMD EPYC).", "a run of our DFT code that needed more memory, 10 runs (144 to 146 atoms): 357 to 1,097 s each on 16 vCPUs (AMD EPYC, Intel Xeon).", "r²SCAN+rVV10 relaxation in our DFT code, with the learned potential PET-MAD choosing the steps, 5 runs (144 to 146 atoms): 390 to 1,913 s each on 32 vCPUs (AMD EPYC).", "r²SCAN+rVV10 single point in our DFT code, with a search for lower electronic states, 10 runs (144 to 146 atoms): 331 to 749 s each on 16 vCPUs (AMD EPYC, Intel Xeon).", "r²SCAN+rVV10 relaxation in our DFT code, with the learned potential PET-MAD choosing the steps (146 atoms): 784 s on 16 vCPUs (AMD EPYC).", "search for the step's paths with the learned potential PET-MAD and D3(BJ) (146 atoms): 829 s on 16 vCPUs (AMD EPYC).", "r²SCAN+rVV10 search for saddles and their ends in our DFT code, with the learned potential PET-MAD choosing the steps (146 atoms): 8,679 s on 32 vCPUs (AMD EPYC).", "r²SCAN+rVV10 relaxation of a molecule in our DFT code, with the learned potential PET-MAD choosing the steps (2 atoms): 11 s on 8 vCPUs (AMD EPYC).", "r²SCAN+rVV10 single point of a molecule in our DFT code, with a search for lower electronic states (2 atoms): 21 s on 8 vCPUs (AMD EPYC).", "rev-vdW-DF2 single point of a molecule in our DFT code, with a search for lower electronic states (2 atoms): 12 s on 8 vCPUs (AMD EPYC).", "RPBE single point of a molecule in our DFT code, with a search for lower electronic states (2 atoms): 6 s on 8 vCPUs (AMD EPYC).", "HSE06-D3(BJ) single point of a molecule in our DFT code, with a search for lower electronic states (2 atoms): 10 s on 8 vCPUs (AMD EPYC).", "rev-vdW-DF2 single point in our DFT code, with a search for lower electronic states (146 atoms): 305 s on 16 vCPUs (AMD EPYC).", "RPBE single point in our DFT code, with a search for lower electronic states (146 atoms): 205 s on 16 vCPUs (AMD EPYC).", "HSE06-D3(BJ) single point in our DFT code, with a search for lower electronic states (146 atoms): 42 s on one H200.", "rev-vdW-DF2 single points on 3 structures in our DFT code, with a search for lower electronic states (146 atoms): 1,279 s on 16 vCPUs (AMD EPYC).", "RPBE single points on 3 structures in our DFT code, with a search for lower electronic states (146 atoms): 871 s on 16 vCPUs (AMD EPYC).", "HSE06-D3(BJ) single points on 3 structures in our DFT code, with a search for lower electronic states (146 atoms): 107 s on one H200.", "r²SCAN+rVV10 force constants by finite differences in our DFT code, 4 runs (144 to 146 atoms): 1,048 to 2,866 s each on 32 vCPUs (AMD EPYC, Intel Xeon).", "r²SCAN+rVV10 force constants by finite differences in our DFT code (2 atoms): 19 s on 8 vCPUs (AMD EPYC)."]}